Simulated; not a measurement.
{"formula": "FeSi", "space_group": "P2_13", "property": "the electronic and static permittivities, Born charges and optical vibrations at Γ", "method": {"name": "the dielectric response, starting from the crystal as relaxed in HSEsol", "program": "Our DFT code for the ground state", "in_general": "Perturbation theory gives the electronic permittivity and, except in most magnets, the Born charges. Where it can't take the ground state's functional, another stands in. Harmonic vibrations give the ions' part. Against measurements, r²SCAN's electronic permittivity was typically 5% off (HSE06's 2%), at worst 31% high or 66% low, and the top frequency 3%. Across 120 crystals, r²SCAN's static permittivity was typically 4% off below 20, and 21% above. Our DFT code gives the electrons' response and force constants. A repeat uses VASP. Our own scripts take slopes where runs give only forces or Berry phases, impose symmetry and sum rules, find the modes, and apply Gonze and Lee's formulas."}, "structure": {"cell": {"a": 4.452}, "sites": [["Fe", "4a", 0.111, 0.111, 0.111], ["Si", "4a", 0.404, 0.404, 0.404]], "relaxed_in": "HSEsol", "starting_structure": "a calculated one from the Materials Project"}, "values": {"electronic_permittivity": null, "static_permittivity": null, "refractive_index": null, "birefringence": null, "lowest_optical_vibration_at_Γ_in_cm⁻¹": null, "highest_vibration_at_Γ_without_the_longitudinal_shift_in_cm⁻¹": null, "highest_vibration_at_Γ_with_the_longitudinal_shift_in_cm⁻¹": null}, "notes_on_the_results": {"notes": ["Permittivity: no result. Its electrons found their state only from a start with a U, so the response's own runs could settle in another."]}}